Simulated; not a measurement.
{"formula": "La4Cu3In", "space_group": "Pmm2", "property": "electric field gradients and quadrupole couplings", "method": {"name": "r²SCAN", "program": "our DFT code", "known_error": "In our tests on 74 crystals, 83 quadrupole couplings of various elements lay typically 10% from the measured ones, and within 25% four times in five, though small ones can be far off."}, "notes": ["The gradients are for atoms at rest. Vzz is the tensor's principal value of largest size. A coupling is the size of eQVzz/h, for the isotope's tabulated quadrupole moment Q (Stone, IAEA, INDC(NDS)-0833, 2021). A site's number counts its element's sites in the structure's order.", "Spin–orbit coupling is left out, which can move the gradients at and beside In. In our tests it moved some heavy elements' by next to nothing, and Bi's in Bi₂Se₃ by over half."], "caution": "Some of these results are doubtful; see the notes after them.", "structure": {"cell": {"a": 4.576, "b": 4.604, "c": 10.148}, "sites": [["La", "1a", 0, 0, 0], ["La", "1b", 0, 0.5, 0.5002], ["La", "1c", 0.5, 0, 0.3211], ["La", "1d", 0.5, 0.5, 0.7757], ["Cu", "1a", 0, 0, 0.6944], ["Cu", "1b", 0, 0.5, 0.2207], ["Cu", "1c", 0.5, 0, 0.5987], ["In", "1d", 0.5, 0.5, 0.0937]], "relaxed_in": "r²SCAN", "starting_structure": "a guess, made by putting other elements into a known structure and scaling its cell"}, "values": {"sites": {"La1": {"Vzz_1e21_V_per_m2": 8.65, "asymmetry": 0.21, "isotope": "139La", "quadrupole_coupling_size_MHz": 43.1, "highest_NQR_line_MHz": 9.19}, "La2": {"Vzz_1e21_V_per_m2": -8.36, "asymmetry": 0.81, "isotope": "139La", "quadrupole_coupling_size_MHz": 41.7, "highest_NQR_line_MHz": 8.3}, "La3": {"Vzz_1e21_V_per_m2": 4.94, "asymmetry": 0.38, "isotope": "139La", "quadrupole_coupling_size_MHz": 24.6, "highest_NQR_line_MHz": 5.19}, "La4": {"Vzz_1e21_V_per_m2": 4.22, "asymmetry": 0.92, "isotope": "139La", "quadrupole_coupling_size_MHz": 21.0, "highest_NQR_line_MHz": 4.1}, "Cu1": {"Vzz_1e21_V_per_m2": -5.24, "asymmetry": 0.13, "Vzz_axis": "along a", "isotope": "63Cu", "quadrupole_coupling_size_MHz": 27.9, "highest_NQR_line_MHz": 14.0}, "Cu2": {"Vzz_1e21_V_per_m2": 6.38, "asymmetry": 0.58, "Vzz_axis": "along c (towards a neighbouring La)", "isotope": "63Cu", "quadrupole_coupling_size_MHz": 33.9, "highest_NQR_line_MHz": 17.9}, "Cu3": {"Vzz_1e21_V_per_m2": -7.41, "asymmetry": 0.76, "Vzz_axis": "along a", "isotope": "63Cu", "quadrupole_coupling_size_MHz": 39.4, "highest_NQR_line_MHz": 21.5}, "In": {"Vzz_1e21_V_per_m2": 5.29, "asymmetry": 0.52, "isotope": "115In", "quadrupole_coupling_size_MHz": 98.8, "highest_NQR_line_MHz": 16.1}}}, "ground_state": {"method": "r²SCAN", "program": "our DFT code", "energy_above_hull_meV_per_atom": 62, "magnetic_order": "none"}, "repeats": [{"of": "a calculation of field gradients", "report": ["Electric field gradients at Cu, by VASP in r²SCAN, for the crystal at rest. Vzz is the tensor's principal value of largest size, in 10²¹ V/m², and η its asymmetry. C_Q is the size of eQVzz/h, for ⁶³Cu, which has spin 3/2 and Q = −220 mb. Every atom is held where it was in our DFT code's calculation of the field gradients.", "Cu1: Vzz = −5.16 along a and η = 0.13, so ⁶³Cu has C_Q = 27.5 MHz and its NQR line at 13.8 MHz.", "Cu2: Vzz = +6.16 along c (towards a neighbouring La) and η = 0.64, so ⁶³Cu has C_Q = 32.8 MHz and its NQR line at 17.5 MHz.", "Cu3: Vzz = −7.21 along a and η = 0.75, so ⁶³Cu has C_Q = 38.4 MHz and its NQR line at 20.9 MHz.", "Of these sites Cu3 counts, since its gradient is the largest.", "Vzz at other sites: La1 +8.49, La2 −8.35 (with η = 0.84, so of unsure sign), La3 +4.98, La4 +4.15 (with η = 0.84, so of unsure sign), In +4.77.", "Spin–orbit coupling is left out, which can move the gradients at and beside In.", "In our tests in r²SCAN, gradients of over 10²¹ V/m² differed between the two codes by 2.5% in the median, and by 14% or more at one site in ten.", "The number of sites follows from the structure, which the repeat holds, so it isn't checked."]}], "notes_on_the_results": {"notes": ["By Löwdin's projections, Cu1's d orbitals hold 9.71 electrons, and dxy + dx²−y² − (dxz + dyz)/2 − dz² is −0.01, with z along the axis of Vzz; Cu2's d orbitals hold 9.69 electrons, and dxy + dx²−y² − (dxz + dyz)/2 − dz² is +0.04, with z along the axis of Vzz; Cu3's d orbitals hold 9.68 electrons, and dxy + dx²−y² − (dxz + dyz)/2 − dz² is −0.03, with z along the axis of Vzz. These counts move charge from anions to cations, so they compare only between sites with like neighbours, and to about 0.03 electron. A positive imbalance makes Vzz more positive, but uneven p orbitals, which aren't counted, often outweigh it.", "At La1, La2, La3, La4 and In, a coarser mesh of k-points may change the gradient by up to a quarter, or by 0.04 × 10²¹ V/m² where it is small.", "Where the asymmetry is near 1, Vzz's sign and axis say little."]}, "run_times": {"this_property": ["Our DFT code, r²SCAN single point with electric field gradients, 2 runs (8 atoms): 31 s (880 k-points) and 50 s (1,890 k-points) on 16 vCPUs (AMD EPYC).", "Our DFT code, r²SCAN single point (8 atoms, 432 k-points): 65 s on 4 vCPUs (AMD EPYC).", "Together these used 26 vCPU-minutes."]}}